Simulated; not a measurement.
{"molecule": "GaCp", "what": "How (cyclopentadienyl)gallium ionises, takes up an electron and breaks into ions, in the gas", "formula": "C5H5Ga", "ligands": {"Cp": "cyclopentadienyl"}, "about": "Each species is calculated as one molecule in vacuum, in its lowest form found. Molecules are chosen to fill series, and some have never been made.", "series": ["The ions of MCp, in the gas", "The ions of GaX, in the gas", "The ions of GaCpMeₙ, in the gas", "Ions by the loss of Cp from MCp, in the gas", "Ions by the loss of X from GaX, in the gas", "Ions by the loss of Cp from GaCpMeₙ, in the gas"], "method": {"program": "PySCF 2.15.1, with density fitting. Our own code converges most of its orbitals, by direct minimisation, moves the atoms, and does some of its sums in a faster order.", "structures": "Relaxed in ωB97X-D3(BJ) and def2-TZVP (def2-SVP on C and H past 12 atoms), with core potentials beyond Kr, and with diffuse s and p functions for an anion. Differences of its forces gave the harmonic vibrations. Hirshfeld's charges and spins rest on spherical, spin-restricted Hartree–Fock atoms in their ground configurations, with fractional fillings.", "search": "A neutral's shapes, conformers and spins were searched with the learned potential OrbMol-v2, and then with DFT. Each ion was relaxed in its likely spins, first in def2-SVP, from the neutral's structure, from forms that the potential proposed and, with up to 8 atoms, from stretched and bent ones. It's the lowest form that any start reached, even if its bonds changed. Other isomers weren't searched for, and may lie lower. For GaCp⁺, a low form with other bonds that the search had passed over was then tried in ωB97M-V. Whatever its spin, such a further form is given only if, with the shared terms, it's over 0.05 eV below the first in ωB97M-V, and below it in another functional too.", "energies": "Differences of single points on those structures, with all electrons and scalar relativity (X2C), in x2c-TZVPPall with diffuse s, p and d functions (on H, x2c-TZVPall with a diffuse s). Each electronic state is the lowest found in ωB97X-D3(BJ), and the other methods start from it. Open shells are unrestricted, and so is a singlet where that was found to lower it. The main method is ωB97M-V, whose VV10 term is added after convergence, and B2GP-PLYP is a double hybrid. Each species has the spin that is lowest in ωB97M-V, unless all three other functionals put another lower. PBE0, and r²SCAN more so, tend to spread a hole or an extra electron too widely, which makes such ions too stable. An anion counts only if it holds its electron, in ωB97M-V and at its own structure, since the energy of one that doesn't depends on the basis.", "CCSD(T)": "On BHandHLYP's determinant of the same state, in x2c-QZVPPall with diffuse s to f functions (on H, x2c-TZVPPall with diffuse s and p). The empty orbitals are cut to the natural ones with fillings over about 10⁻⁴, and MP2 adds the rest. The valence is correlated, with the outer core of groups 1 to 12 and the filled d shell of groups 13 and 14. It isn't extrapolated to a complete basis.", "shared_terms": "Every method's value includes the same spin–orbit shift, from two-component X2C with Boettger's screening, in a split-valence basis, with 30% exact and 70% non-collinear Slater exchange, whose spin part is scaled where a transition metal's spin would otherwise change. In tests that scaling itself lowered a state by up to 0.14 eV (2% of an ionisation energy), and which states had it isn't recorded. The shift can also miss much of a degenerate level's lowering, which matters most in small radicals of heavy metals. Adiabatic values and thresholds are for 0 K, with the same unscaled zero-point energies. Vertical ones have none. An affinity is positive where the anion lies below the neutral.", "neutrals_whose_search_was_refined_in_PBE0-D3(BJ)_in_dft": ["GaCp", "Cp"]}, "checks_against_measurements": ["On 58 measured vertical ionisation energies of main-group molecules (all closed-shell, and mostly halides, hydrides and organics), ωB97M-V is off by a mean of 0.14 eV (1.3%), which passes the limit of 3% that was set beforehand, as do its trends. It had no case like this one, so this counts as unchecked.", "On 34 measured adiabatic ionisation energies of main-group molecules (mostly small hydrides, halides and alkyls, and none of Ga, In, Sn or Zn), ωB97M-V is off by a mean of 0.16 eV (1.6%), which passes the limit of 3% that was set beforehand, as do its trends. It had no case like this one, so this counts as unchecked.", "On 16 measured thresholds of dissociative ionisation (of halomethanes, three hydrides and three carbonyls), ωB97M-V is off by a mean of 0.25 eV (2.1%), which passes the limit of 3% that was set beforehand, as do its trends. It had no case like this one, so this counts as unchecked.", "Vertical affinities and the other thresholds have no check of their own."], "check_of_the_search": "120 of these molecules, of up to 25 atoms, were drawn at random and calculated again from other starts, with twice the search. Of 63 main-group ones, 59 kept their ionisation energies and adiabatic affinity within 0.05 eV (about 0.5% of an ionisation energy), and in 1 a value changed by over 0.2 eV or only one search found the ion. Of 57 with a transition metal, 54 kept their ionisation energies and adiabatic affinity within 0.05 eV (about 0.5% of an ionisation energy), and in none a value changed by over 0.2 eV or only one search found the ion.", "check_in_a_second_code": "Psi4 1.11 repeated ωB97M-V's single points for 56 small molecules drawn at random, from its own first guess and with no search for the electronic state. Of 99 adiabatic ionisation energies and affinities, 88 agree within 0.02 eV (about 0.2% of an ionisation energy, or 1% of an affinity), and 9 differ by over 0.1 eV. In 8 of those Psi4's total energies are the higher, as they would be if it stopped in a higher state. The median difference is 0.3 meV. ", "doubts": ["One determinant may give only part of the spin–orbit lowering of the free Ga⁻, so thresholds that produce it may be too high."], "ionisation": {"vertical_ionisation_energy": {"eV": {"ωB97M-V": 8.79, "PBE0-D3(BJ)": 8.79, "r²SCAN-D4": 8.79, "B2GP-PLYP-D3(BJ)": 8.86, "CCSD(T)": 8.88}, "agreement": "They agree on its sign, and span 0.09 eV (1% of ωB97M-V's).", "of_which_eV": {"spin–orbit": -0.01}}, "adiabatic_ionisation_energy": {"eV": {"ωB97M-V": 8.15, "PBE0-D3(BJ)": 8.12, "r²SCAN-D4": 8.22, "B2GP-PLYP-D3(BJ)": 8.17, "CCSD(T)": 8.26}, "agreement": "They agree on its sign, and span 0.14 eV (2% of ωB97M-V's).", "of_which_eV": {"zero-point": -0.09, "spin–orbit": 0.0}}, "the_ion's_relaxation_from_the_neutral's_structure_in_ωB97M-V_eV": -0.56, "the_orbital_that_is_emptied_in_ωB97M-V": {"percent_on": {"C 2p": 90, "Ga 4p": 7}, "rms_radius_Å": 1.7, "without_that_electron_it_is_a": "doublet"}}, "attachment": {"notes": ["At the neutral's structure, GaCp⁻ isn't bound in these calculations, so no vertical affinity is given.", "The lowest form found of GaCp⁻ doesn't hold its electron in ωB97M-V."]}, "breaking": {"a_threshold_is": "The least energy that an electron has to bring, for two parts at rest in their lowest forms. An ion can appear later than that, since no barrier or rate of breaking is calculated, and attachment happens only at the molecule's resonances, which aren't calculated either. A negative threshold means that the step gives out energy. To break a bond into neutrals or an ion pair, an electron usually has to excite the molecule first, which can take several eV more than the energy given. Only the breaks that are listed were calculated, and another, such as one within a ligand or the loss of H2 or HX, may need less.", "breaks": [{"parts": [{"species": "Ga", "name": "gallium atom", "spins": {"Ga": "doublet", "Ga⁺": "singlet", "Ga⁻": "triplet"}, "in_ωB97M-V_eV": {"adiabatic ionisation energy": 5.92, "adiabatic electron affinity": 0.18}}, {"species": "Cp", "name": "cyclopentadienyl radical", "spins": {"Cp": "doublet", "Cp⁺": "triplet", "Cp⁻": "singlet"}, "in_ωB97M-V_eV": {"adiabatic ionisation energy": 8.32, "adiabatic electron affinity": 1.78}}], "thresholds": [{"bond dissociation energy at 0 K": "GaCp → Ga + Cp", "eV": {"ωB97M-V": 3.6, "PBE0-D3(BJ)": 3.6, "r²SCAN-D4": 3.58, "B2GP-PLYP-D3(BJ)": 3.74, "CCSD(T)": 3.66}, "agreement": "They agree on its sign, and span 0.16 eV (4% of ωB97M-V's).", "of_which_eV": {"zero-point": -0.14, "spin–orbit": -0.07}}, {"dissociative ionisation": "e⁻ + GaCp → Ga⁺ + Cp + 2 e⁻", "eV": {"ωB97M-V": 9.52, "PBE0-D3(BJ)": 9.63, "r²SCAN-D4": 9.74, "B2GP-PLYP-D3(BJ)": 9.68, "CCSD(T)": 9.64}, "agreement": "They agree on its sign, and span 0.22 eV (2% of ωB97M-V's).", "of_which_eV": {"zero-point": -0.14, "spin–orbit": 0.0}, "dissociation_energy_of_GaCp⁺_into_these_in_ωB97M-V_eV": 1.37}, {"dissociative ionisation": "e⁻ + GaCp → Ga + Cp⁺ + 2 e⁻", "eV": {"ωB97M-V": 11.92, "PBE0-D3(BJ)": 11.84, "r²SCAN-D4": 11.78, "B2GP-PLYP-D3(BJ)": 11.92, "CCSD(T)": 12.06}, "agreement": "They agree on its sign, and span 0.28 eV (2% of ωB97M-V's).", "of_which_eV": {"zero-point": -0.06, "spin–orbit": -0.07}, "dissociation_energy_of_GaCp⁺_into_these_in_ωB97M-V_eV": 3.77}, {"dissociative attachment": "e⁻ + GaCp → Ga⁻ + Cp", "eV": {"ωB97M-V": 3.43, "PBE0-D3(BJ)": 3.27, "r²SCAN-D4": 3.16, "B2GP-PLYP-D3(BJ)": 3.56, "CCSD(T)": 3.41}, "agreement": "They agree on its sign, and span 0.40 eV (12% of ωB97M-V's).", "of_which_eV": {"zero-point": -0.14, "spin–orbit": -0.02}}, {"dissociative attachment": "e⁻ + GaCp → Ga + Cp⁻", "eV": {"ωB97M-V": 1.82, "PBE0-D3(BJ)": 1.87, "r²SCAN-D4": 1.89, "B2GP-PLYP-D3(BJ)": 1.9, "CCSD(T)": 1.85}, "agreement": "They agree on its sign, and span 0.08 eV (4% of ωB97M-V's).", "of_which_eV": {"zero-point": -0.14, "spin–orbit": -0.07}}, {"ion pair": "e⁻ + GaCp → Ga⁺ + Cp⁻ + e⁻", "eV": {"ωB97M-V": 7.74, "PBE0-D3(BJ)": 7.9, "r²SCAN-D4": 8.06, "B2GP-PLYP-D3(BJ)": 7.85, "CCSD(T)": 7.83}, "agreement": "They agree on its sign, and span 0.32 eV (4% of ωB97M-V's).", "of_which_eV": {"zero-point": -0.14, "spin–orbit": 0.0}}]}], "notes": ["In ωB97M-V the lowest dissociative ionisation here is e⁻ + GaCp → Ga⁺ + Cp + 2 e⁻, at 9.52 eV. It's the lowest in the other methods too.", "In ωB97M-V the lowest dissociative attachment here is e⁻ + GaCp → Ga + Cp⁻, at 1.82 eV. It's the lowest in the other methods too."]}, "structures": [{"species": "GaCp", "spin": "singlet", "in_ωB97X-D3(BJ)": {"parts": [{"part": "Ga", "count": 1, "Hirshfeld_charge_e": 0.2}, {"part": "Cp", "count": 1, "distances_Å": {"Ga–C": [2.41, 2.41, 2.41, 2.41, 2.411]}, "Hirshfeld_charge_e": -0.2}], "zero_point_energy_eV": 2.277, "atoms_Å": "Ga 0.000 0.000 0.000; C 0.216 2.010 1.312; C -0.031 0.949 2.216; C -1.330 0.450 1.959; C -1.886 1.203 0.897; C -0.930 2.167 0.498; H 1.123 2.596 1.254; H 0.653 0.583 2.968; H -1.812 -0.365 2.480; H -2.867 1.065 0.466; H -1.053 2.895 -0.292"}}, {"species": "GaCp⁺", "spin": "doublet", "⟨S²⟩_in_ωB97M-V": 0.76, "starts_relaxed": {"by the learned potential": 14, "by DFT": 3}, "in_ωB97X-D3(BJ)": {"parts": [{"part": "Ga", "count": 1, "Hirshfeld_charge_e": 0.59, "Hirshfeld_spin": 0.07}, {"part": "Cp", "count": 1, "distances_Å": {"Ga–C": [2.733, 2.733, 2.737, 2.739, 2.762]}, "Hirshfeld_charge_e": 0.41, "Hirshfeld_spin": 0.93}], "zero_point_energy_eV": 2.188, "atoms_Å": "Ga 0.000 0.000 0.000; C 0.102 2.265 1.526; C -0.178 1.220 2.471; C -1.487 0.675 2.191; C -2.029 1.417 1.168; C -1.026 2.427 0.748; H 0.999 2.865 1.497; H 0.477 0.902 3.274; H -1.971 -0.116 2.746; H -3.022 1.318 0.749; H -1.181 3.171 -0.022"}}], "run_times": ["ωB97X-D3(BJ) relaxations of a neutral species, with its vibrations, and its single points in four functionals and with spin–orbit coupling, and its ions at that structure, its Hartree–Fock orbitals and its dipole in small fields, in PySCF (11 atoms): 766 s on 8 vCPUs (Intel Xeon).", "CCSD(T) in a quadruple-zeta basis, in PySCF, 3 runs (11 atoms): 275 to 1,483 s each on 16 vCPUs (AMD EPYC, Intel Xeon).", "search over the ions' shapes, conformers and spins, with the learned potential OrbMol-v2, 2 runs (10 to 11 atoms): 28 to 30 s each on 4 vCPUs (AMD EPYC).", "ωB97X-D3(BJ) relaxations of a cation, with its vibrations, and its single points in four functionals and with spin–orbit coupling, in PySCF (11 atoms): 770 s on 8 vCPUs (AMD EPYC).", "ωB97X-D3(BJ) relaxations of an anion, in PySCF (11 atoms): 1,210 s on 8 vCPUs (AMD EPYC).", "ωB97X-D3(BJ) relaxations of a cation, with a single point in ωB97M-V, in PySCF (11 atoms): 72 s on 4 vCPUs (AMD EPYC).", "ωB97X-D3(BJ) relaxations of a neutral species, with its vibrations, and its single points in four functionals and with spin–orbit coupling, and its ions at that structure, its Hartree–Fock orbitals and its dipole in small fields, in PySCF, 2 runs (1 to 10 atoms): 36 to 519 s each on 4 vCPUs (AMD EPYC).", "CCSD(T) in a quadruple-zeta basis, in PySCF, 3 runs (1 atoms): 9 to 18 s each on 4 vCPUs (AMD EPYC).", "ωB97X-D3(BJ) relaxations of a cation, with its vibrations, and its single points in four functionals and with spin–orbit coupling, in PySCF, 2 runs (1 to 10 atoms): 10 to 537 s each on 4 vCPUs (AMD EPYC).", "ωB97X-D3(BJ) relaxations of an anion, with its vibrations, and its single points in four functionals and with spin–orbit coupling, in PySCF, 2 runs (1 to 10 atoms): 19 to 441 s each on 4 vCPUs (AMD EPYC).", "CCSD(T) in a quadruple-zeta basis, in PySCF, 3 runs (10 atoms): 145 to 487 s each on 8 vCPUs (AMD EPYC, Intel Xeon)."]}